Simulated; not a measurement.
{"formula": "CsTmP4O12·6H2O", "space_group": "C2/c", "property": "electric field gradients and quadrupole couplings", "method": {"name": "r²SCAN", "program": "our DFT code", "known_error": "In our tests on 74 crystals, 83 quadrupole couplings of various elements lay typically 10% from the measured ones, and within 25% four times in five, though small ones can be far off."}, "notes": ["The gradients are for atoms at rest. Vzz is the tensor's principal value of largest size. A coupling is the size of eQVzz/h, for the isotope's tabulated quadrupole moment Q (Stone, IAEA, INDC(NDS)-0833, 2021). A site's number counts its element's sites in the structure's order.", "Our tests had no ²H. Where water or a CH₃, NH₃ or NH₄ group turns, a measured coupling is an average, and can be far smaller.", "Any hyperfine field from the 4f moments of Tm is left out.", "The remaining notes are on the crystal's structure and ground state.", "Tm is calculated as trivalent, with its 4f electrons held in the core, so their moment and levels are left out. Its PAW file is pslibrary's, regenerated with an added f projector that was set by agreement with VASP.", "The gap in r²SCAN is usually too narrow, but the 4f levels that are left out, above all Pr's and Tb's, can really lie inside a wide gap, and make the real one narrower still."], "values": {"sites": {"Cs": {"Vzz_1e21_V_per_m2": -5.93, "asymmetry": 0.45, "isotope": "133Cs", "quadrupole_coupling_size_MHz": 0.492, "highest_NQR_line_MHz": 0.103}, "Tm": {"Vzz_1e21_V_per_m2": null}, "H1": {"Vzz_1e21_V_per_m2": 3.54, "asymmetry": 0.12, "isotope": "2H", "quadrupole_coupling_size_MHz": 0.245, "highest_NQR_line_MHz": 0.191}, "H2": {"Vzz_1e21_V_per_m2": 3.63, "asymmetry": 0.12, "isotope": "2H", "quadrupole_coupling_size_MHz": 0.251, "highest_NQR_line_MHz": 0.196}, "H3": {"Vzz_1e21_V_per_m2": 3.49, "asymmetry": 0.14, "isotope": "2H", "quadrupole_coupling_size_MHz": 0.241, "highest_NQR_line_MHz": 0.189}, "H4": {"Vzz_1e21_V_per_m2": 3.51, "asymmetry": 0.15, "isotope": "2H", "quadrupole_coupling_size_MHz": 0.243, "highest_NQR_line_MHz": 0.191}, "H5": {"Vzz_1e21_V_per_m2": 2.89, "asymmetry": 0.16, "isotope": "2H", "quadrupole_coupling_size_MHz": 0.2, "highest_NQR_line_MHz": 0.158}, "H6": {"Vzz_1e21_V_per_m2": 3.67, "asymmetry": 0.13, "isotope": "2H", "quadrupole_coupling_size_MHz": 0.254, "highest_NQR_line_MHz": 0.199}, "P1": {"Vzz_1e21_V_per_m2": -6.97, "asymmetry": 0.63}, "P2": {"Vzz_1e21_V_per_m2": -8.1, "asymmetry": 0.6}, "O1": {"Vzz_1e21_V_per_m2": -14.2, "asymmetry": 0.71, "Vzz_axis": "at 88° to the line to its nearest atom, an H", "isotope": "17O", "quadrupole_coupling_size_MHz": 8.78, "highest_NQR_line_MHz": 2.44}, "O2": {"Vzz_1e21_V_per_m2": 13.2, "asymmetry": 0.32, "Vzz_axis": "at 24° to its shortest bond (to P)", "isotope": "17O", "quadrupole_coupling_size_MHz": 8.17, "highest_NQR_line_MHz": 2.41}, "O3": {"Vzz_1e21_V_per_m2": -13.3, "asymmetry": 0.8, "Vzz_axis": "at 87° to the line to its nearest atom, an H", "isotope": "17O", "quadrupole_coupling_size_MHz": 8.23, "highest_NQR_line_MHz": 2.25}, "O4": {"Vzz_1e21_V_per_m2": 8.53, "asymmetry": 0.14, "Vzz_axis": "towards a neighbouring P", "isotope": "17O", "quadrupole_coupling_size_MHz": 5.28, "highest_NQR_line_MHz": 1.58}, "O5": {"Vzz_1e21_V_per_m2": 8.28, "asymmetry": 0.09, "Vzz_axis": "towards a neighbouring P", "isotope": "17O", "quadrupole_coupling_size_MHz": 5.12, "highest_NQR_line_MHz": 1.53}, "O6": {"Vzz_1e21_V_per_m2": 8.22, "asymmetry": 0.21, "Vzz_axis": "towards a neighbouring P", "isotope": "17O", "quadrupole_coupling_size_MHz": 5.09, "highest_NQR_line_MHz": 1.51}, "O7": {"Vzz_1e21_V_per_m2": 8.63, "asymmetry": 0.07, "Vzz_axis": "towards a neighbouring P", "isotope": "17O", "quadrupole_coupling_size_MHz": 5.34, "highest_NQR_line_MHz": 1.6}, "O8": {"Vzz_1e21_V_per_m2": 13.7, "asymmetry": 0.42, "Vzz_axis": "at 23° to its shortest bond (to P)", "isotope": "17O", "quadrupole_coupling_size_MHz": 8.47, "highest_NQR_line_MHz": 2.46}, "O9": {"Vzz_1e21_V_per_m2": -13.6, "asymmetry": 0.74, "Vzz_axis": "at 87° to the line to its nearest atom, an H", "isotope": "17O", "quadrupole_coupling_size_MHz": 8.43, "highest_NQR_line_MHz": 2.33}}}, "structure": {"cell": {"a": 8.628, "b": 12.183, "c": 15.051, "beta": 90.94}, "sites": [["Cs", "4e", 0, 0.0415, 0.25], ["Tm", "4e", 0, 0.3947, 0.25], ["H", "8f", 0.0501, 0.2271, 0.1059], ["H", "8f", 0.0276, 0.1962, 0.6066], ["H", "8f", 0.0959, 0.1312, 0.948], ["H", "8f", 0.1308, 0.2495, 0.3916], ["H", "8f", 0.1944, 0.186, 0.8172], ["H", "8f", 0.2188, 0.2414, 0.7222], ["P", "8f", 0.1237, 0.4119, 0.5859], ["P", "8f", 0.2066, 0.4637, 0.9255], ["O", "8f", 0.0298, 0.2739, 0.369], ["O", "8f", 0.05, 0.4012, 0.9527], ["O", "8f", 0.0567, 0.1435, 0.8874], ["O", "8f", 0.1354, 0.497, 0.1517], ["O", "8f", 0.161, 0.1122, 0.0608], ["O", "8f", 0.1755, 0.3001, 0.614], ["O", "8f", 0.1836, 0.4833, 0.3371], ["O", "8f", 0.219, 0.4407, 0.4993], ["O", "8f", 0.2277, 0.2927, 0.2275]], "relaxed_in": "r²SCAN", "starting_structure": "a measured one from the Crystallography Open Database"}, "ground_state": {"method": "r²SCAN", "program": "our DFT code", "energy_above_hull_meV_per_atom": 29, "magnetic_order_without_4f_moments": "none"}, "notes_on_the_results": {"notes": ["In 10²¹ V/m², Vzz comes out as +7.87 (asymmetry 0.15) at Tm. That isn't given as a value, since the 4f electrons are frozen as a round shell, which leaves out their own gradient.", "By Löwdin's projections, O1's p orbital along the axis of Vzz holds 1.92 electrons, and the two across it 1.56 each on average; O8's p orbital along the axis of Vzz holds 1.48 electrons, and the two across it 1.81 each on average; O9's p orbital along the axis of Vzz holds 1.92 electrons, and the two across it 1.57 each on average. These counts move charge from anions to cations, so they compare only between sites with like neighbours, and to about 0.03 electron. They can explain a change of tens of percent in a gradient, but no smaller one."]}, "run_times": {"this_property": ["Our DFT code, r²SCAN single point with electric field gradients (72 atoms, 60 k-points): 79 s on 16 vCPUs (Intel Xeon).", "Our DFT code, r²SCAN single point (72 atoms, 60 k-points): 56 s on 16 vCPUs (Intel Xeon).", "Together these used 36 vCPU-minutes."]}}